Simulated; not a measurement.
{"material": "amorphous Hf₈₈Sr₁₂ oxynitride with 21% N", "family": "amorphous high-κ oxides", "design": {"base": "Hf", "second": "Sr", "second_percent": 12, "third": null, "third_percent": 0, "fourth": null, "fourth_percent": 0, "nitrogen": 21}, "nominal_atomic_percent": {"Hf": 32.58, "N": 13.23, "O": 49.76, "Sr": 4.44}, "method": "One cell of this glass, which learned potentials quenched from the melt and DFT then relaxed. One cell's values scatter about the glass's. Springs kept the hot anions from pairing. So fast a quench leaves more disorder than a real glass has, and the composition may really crystallise or unmix. VASP then calculated the cells in r²SCAN+rVV10 at one k-point, without spin. A cell counts as relaxed if no force is over 0.15 eV/Å. A learned potential proposes how the ions follow a strain or a field, and directions in which it slides are pinned. That can leave one cell's modulus a fifth too high. The moduli are Voigt's averages, an upper bound. Neighbours are counted within 1.32 times the cation's usual distance to its three nearest anions, and their means are over the cations. The mean bond length averages each kind of bond's median. The formation energy is from the elements' crystals and molecules, whose runs had their own cutoff and k-meshes, with no correction. The electrons' responses are plain r²SCAN's. The spectrum is of independent electrons on a finer mesh, with the empty bands raised by HSE06's shift. Tauc's line is fitted where α is 30,000 to 200,000 per cm, and no gap is given where it ends well below the cells' lowest transitions. The index is at 633 nm, from ε∞ in a finite field, with that spectrum's dispersion.", "check_against_measurements": {"summary": "Against measurements on dense films and bulk glasses of oxides and oxynitrides, this method's mean error, and its root-mean-square error in a change, were: density 1% low and 5% (45 cases); Young's modulus 18% low and 21% (29 cases); index 1% high and 3% (34 cases); dielectric constant κ 3% low and 37% (76 cases); Tauc gap 13% low and 23% (31 cases, and 1 with no value). Over amorphous materials of all sorts, they were 1% high and 2% for 50 bond lengths, and 1% high and 13% for 53 coordination numbers. No formation energy or thermal conductivity was compared.", "properties": {"density": {"bar": "met", "least_change_taken_as_resolved": "12%"}, "Young's modulus": {"bar": "missed, with an error in a change of 21% (23% among films), against a bar of 11% and 64% for predicting no change", "least_change_taken_as_resolved": "26%"}, "refractive index": {"bar": "missed, with an error in a change of 4.1% among films, against a bar of 3.5% and 19% for predicting no change", "least_change_taken_as_resolved": "7%"}, "dielectric constant κ": {"bar": "missed, with an error in a change of 37% (45% among films), against a bar of 15% and 90% for predicting no change", "least_change_taken_as_resolved": "57%"}, "Tauc gap": {"bar": "missed, with an error in a change of 23%, against a bar of 9% and 39% for predicting no change", "least_change_taken_as_resolved": "26%"}, "mean bond length": {"bar": "missed, with an error in a change of 2.7% among films, against a bar of 2% and 22% for predicting no change", "least_change_taken_as_resolved": "4%"}, "mean coordination number": {"bar": "missed, with an error in a change of 13% (15% among films), against a bar of 10% and 69% for predicting no change", "least_change_taken_as_resolved": "17%"}}}, "atoms_in_the_cell": {"Hf": 34, "N": 14, "O": 51, "Sr": 4}, "density_g_per_cm3": 9.174, "youngs_modulus_gpa": 149.977, "mean_coordination": 6.211, "mean_bond_length_angstrom": 2.178, "formation_energy_ev_per_atom": -3.243, "static_dielectric_constant": 20.602, "refractive_index": 2.219, "tauc_gap_ev": 3.821, "bulk_modulus_gpa": 141.775, "shear_modulus_gpa": 56.651, "electronic_dielectric_constant": 4.711, "hse06_gap_between_levels_at_gamma_ev": 4.123, "failures": [], "structure_from_the_learned_potential": {"cubic_cell_side_angstrom": 11.042, "positions_angstrom": {"Hf": [[3.921, 2.663, 2.188], [3.154, 5.583, 10.189], [9.992, 1.011, 1.362], [8.584, 3.256, 9.674], [8.313, 10.339, 9.189], [5.506, 7.269, 6.126], [3.17, 7.94, 4.026], [4.774, 10.406, 8.133], [4.133, 4.582, 4.786], [3.448, 8.358, 0.516], [9.816, 4.852, 1.263], [10.655, 1.282, 7.784], [5.264, 1.964, 10.516], [2.637, 7.387, 7.716], [3.183, 2.551, 8.004], [7.916, 5.517, 3.703], [6.927, 2.465, 3.161], [6.265, 8.336, 3.027], [11.0, 6.628, 4.751], [10.827, 9.038, 7.224], [1.757, 11.015, 2.801], [2.14, 10.928, 6.035], [1.871, 5.559, 2.601], [1.327, 2.762, 0.021], [9.322, 3.48, 5.901], [1.184, 3.138, 5.053], [8.524, 7.392, 6.52], [6.18, 5.122, 0.723], [7.191, 10.87, 1.308], [8.698, 6.76, 9.779], [10.93, 5.335, 7.865], [5.835, 7.677, 9.477], [4.767, 10.806, 4.348], [6.168, 4.913, 7.994]], "N": [[5.25, 3.659, 3.386], [2.644, 9.88, 4.346], [5.24, 8.809, 4.752], [1.276, 7.4, 3.332], [4.184, 0.288, 6.382], [9.85, 4.852, 9.524], [7.621, 8.575, 9.987], [5.607, 5.166, 6.028], [8.32, 1.109, 2.419], [9.809, 5.872, 3.1], [9.528, 5.614, 6.065], [0.088, 3.344, 7.019], [6.919, 6.961, 7.671], [6.951, 5.735, 9.973]], "O": [[9.109, 10.699, 0.222], [8.733, 9.369, 7.255], [7.759, 3.682, 4.579], [9.587, 6.664, 0.489], [1.75, 1.183, 7.627], [7.327, 7.236, 4.787], [7.979, 9.202, 2.429], [9.915, 7.295, 8.214], [1.956, 9.38, 7.544], [4.38, 5.976, 8.6], [4.876, 6.766, 0.048], [10.002, 8.381, 5.291], [3.462, 6.931, 5.85], [6.388, 1.033, 4.493], [3.11, 3.368, 6.153], [6.635, 6.437, 2.319], [5.13, 3.075, 8.496], [2.439, 6.466, 0.849], [6.644, 10.752, 7.971], [1.497, 1.208, 4.608], [9.745, 2.877, 0.457], [0.979, 1.533, 1.581], [3.617, 0.917, 3.05], [1.328, 5.143, 4.749], [3.231, 1.936, 0.361], [4.646, 8.401, 7.721], [6.83, 3.284, 10.651], [5.751, 1.754, 1.506], [0.019, 10.815, 6.303], [1.721, 5.751, 8.59], [0.452, 1.629, 9.783], [2.627, 7.756, 9.743], [0.78, 4.451, 1.138], [6.611, 0.454, 10.465], [10.79, 10.666, 2.753], [4.657, 9.339, 10.186], [2.46, 3.563, 3.263], [0.848, 7.208, 6.667], [8.932, 1.423, 8.966], [5.689, 10.256, 2.485], [2.138, 9.797, 1.135], [3.961, 0.911, 9.172], [10.513, 10.286, 8.834], [7.843, 4.279, 1.925], [3.673, 5.957, 3.397], [4.39, 4.204, 0.463], [7.808, 3.713, 7.748], [10.421, 3.092, 4.298], [9.068, 1.525, 6.369], [2.513, 3.641, 9.569], [4.288, 8.17, 2.32]], "Sr": [[10.26, 8.437, 1.908], [6.604, 1.772, 6.753], [9.118, 10.777, 4.634], [1.761, 10.609, 9.832]]}}, "structure_relaxed_by_dft": {"cubic_cell_side_angstrom": 11.039, "positions_angstrom": {"Hf": [[3.905, 2.678, 2.183], [3.117, 5.577, 10.216], [9.999, 0.999, 1.357], [8.58, 3.23, 9.676], [8.312, 10.35, 9.16], [5.52, 7.266, 6.142], [3.193, 7.936, 4.029], [4.793, 10.404, 8.13], [4.089, 4.602, 4.822], [3.435, 8.348, 0.544], [9.833, 4.877, 1.166], [10.656, 1.268, 7.77], [5.248, 1.962, 10.507], [2.647, 7.364, 7.73], [3.182, 2.527, 7.998], [7.978, 5.512, 3.675], [6.919, 2.472, 3.131], [6.294, 8.323, 3.031], [11.031, 6.621, 4.762], [10.836, 9.021, 7.227], [1.758, 11.021, 2.804], [2.147, 10.905, 6.032], [1.84, 5.551, 2.598], [1.32, 2.747, 0.01], [9.291, 3.479, 5.922], [1.185, 3.126, 5.049], [8.513, 7.402, 6.508], [6.159, 5.145, 0.731], [7.205, 10.828, 1.269], [8.672, 6.807, 9.767], [10.917, 5.335, 7.886], [5.802, 7.687, 9.495], [4.775, 10.81, 4.323], [6.153, 4.897, 8.03]], "N": [[5.212, 3.631, 3.436], [2.672, 9.889, 4.33], [5.248, 8.797, 4.758], [1.288, 7.419, 3.344], [4.186, 0.316, 6.386], [9.828, 4.87, 9.571], [7.579, 8.619, 10.004], [5.585, 5.158, 6.069], [8.302, 1.101, 2.38], [9.886, 5.833, 3.053], [9.519, 5.62, 6.049], [0.061, 3.336, 7.055], [6.92, 6.964, 7.69], [6.921, 5.782, 9.978]], "O": [[9.122, 10.692, 0.205], [8.729, 9.365, 7.251], [7.762, 3.69, 4.556], [9.557, 6.733, 0.477], [1.743, 1.17, 7.627], [7.334, 7.216, 4.778], [8.008, 9.186, 2.42], [9.91, 7.287, 8.197], [1.966, 9.357, 7.533], [4.364, 5.964, 8.636], [4.848, 6.765, 0.067], [10.029, 8.365, 5.309], [3.474, 6.915, 5.857], [6.411, 1.029, 4.478], [3.086, 3.351, 6.158], [6.641, 6.428, 2.32], [5.126, 3.058, 8.497], [2.426, 6.501, 0.878], [6.656, 10.774, 7.938], [1.511, 1.201, 4.61], [9.782, 2.873, 0.439], [0.993, 1.543, 1.588], [3.628, 0.91, 3.02], [1.377, 5.142, 4.781], [3.232, 1.922, 0.349], [4.648, 8.392, 7.728], [6.808, 3.315, 10.607], [5.742, 1.795, 1.488], [0.02, 10.799, 6.296], [1.703, 5.743, 8.618], [0.453, 1.596, 9.776], [2.619, 7.748, 9.746], [0.812, 4.484, 1.054], [6.612, 0.467, 10.432], [10.782, 10.683, 2.772], [4.614, 9.351, 10.193], [2.408, 3.554, 3.245], [0.861, 7.173, 6.684], [8.938, 1.413, 8.971], [5.717, 10.251, 2.487], [2.09, 9.771, 1.145], [3.956, 0.899, 9.16], [10.512, 10.256, 8.83], [7.864, 4.293, 1.898], [3.644, 5.948, 3.381], [4.36, 4.215, 0.492], [7.818, 3.712, 7.751], [10.414, 3.079, 4.325], [9.052, 1.519, 6.384], [2.515, 3.622, 9.56], [4.316, 8.176, 2.327]], "Sr": [[10.3, 8.452, 1.907], [6.573, 1.79, 6.713], [9.103, 10.782, 4.637], [1.783, 10.592, 9.835]]}}, "run_times": ["melt and quench on the learned potential PET-MAD-S 1.6 (with VASP's single points, to correct its pressure), 6 runs (97 to 105 atoms): 8,205 to 9,566 s each on 4 vCPUs (AMD EPYC).", "r²SCAN+rVV10 relaxation in VASP, 6 runs (97 to 105 atoms): 488 to 1,349 s each on 16 vCPUs (AMD EPYC, Intel Xeon).", "r²SCAN response to a field in VASP, 4 runs (97 to 105 atoms): 1,703 to 2,790 s each on 16 vCPUs (AMD EPYC).", "r²SCAN+rVV10 force constants in VASP, 4 runs (97 to 105 atoms): 564 to 662 s each on 16 vCPUs (AMD EPYC).", "r²SCAN+rVV10 elastic constants in VASP, 6 runs (97 to 105 atoms): 1,114 to 4,476 s each on 16 vCPUs (AMD EPYC).", "HSE06 levels in VASP, 4 runs (97 to 105 atoms): 319 to 508 s each on 16 vCPUs (AMD EPYC).", "r²SCAN optical spectrum in VASP, 4 runs (97 to 105 atoms): 680 to 1,052 s each on 16 vCPUs (AMD EPYC)."]}